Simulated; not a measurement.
{"formula": "Au2In2Ga", "space_group": "P2_1/m", "property": "orbital make-up of the electronic states", "method": {"name": "r²SCAN, with Löwdin's projections of the states", "program": "our DFT code", "known_error": "In our tests on 61 crystals, our DFT code and VASP agreed within 0.05 eV on a centre and 1 point on a share nine times in ten, but another choice of orbitals often changes a share by 10 to 60% of itself, and typically moves a centre by 0.1 eV, or by 0.3 for an early metal's d and 0.7 for a metal's p."}, "notes": ["Our DFT code projects the states on free atoms' orbitals, made orthogonal by Löwdin's method, and our own script averages over energy, so counts and shares are approximate.", "A shell's centre is the mean energy of the middle 80% of its filled states, over all its element's atoms, and its marks are the means around their 10% and 90% points. Its count includes its share of the bonds, so a formally empty shell has one too.", "Energies are from the Fermi level, and states are counted down to −12 eV, or −17 for In 5s, In 5p, Ga 4s and Ga 4p. A shell may have gaps between its marks, so its centre is a mean and needn't be a level. Weight in a distant band can pull a mark far out, and the centre too.", "Densities of states are of both spins, and are converged to about 5%, except beside narrow peaks and in dips. Those at the Fermi level are averaged over about 0.1 eV, so beside a steep edge they take in its tail.", "The rest of the states lies in shells that aren't named, such as most elements' outer s, or in no orbital, as between the atoms. Most metals' empty p shells aren't projected on, so their neighbours' counts and shares take in part of that weight.", "These states are calculated without spin–orbit coupling, which would split Au 5d and In 5p."], "structure": {"cell": {"a": 4.504, "b": 4.678, "c": 11.082, "beta": 101.72}, "sites": [["Au", "2e", 0.0362, 0.25, 0.0729], ["Au", "2e", 0.3268, 0.25, 0.6533], ["In", "2e", 0.7473, 0.25, 0.4931], ["In", "2e", 0.9006, 0.25, 0.8017], ["Ga", "2e", 0.6006, 0.25, 0.2031]], "relaxed_in": "r²SCAN", "starting_structure": "a calculated one from the Alexandria database"}, "values": {"filled_shells": {"Au 5d": {"electrons_per_atom": 9.6, "centre_eV": -5.08, "lower_mark_eV": -6.3, "upper_mark_eV": -3.7}, "In 5s": {"electrons_per_atom": 1.2, "centre_eV": -5.59, "lower_mark_eV": -8.8, "upper_mark_eV": -1.2}, "In 5p": {"electrons_per_atom": 2.0, "centre_eV": -3.66, "lower_mark_eV": -7.8, "upper_mark_eV": -0.5}, "Ga 4s": {"electrons_per_atom": 1.4, "centre_eV": -5.67, "lower_mark_eV": -8.8, "upper_mark_eV": -1.0}, "Ga 4p": {"electrons_per_atom": 1.9, "centre_eV": -3.39, "lower_mark_eV": -7.3, "upper_mark_eV": -0.5}}, "states_at_the_fermi_level_per_eV_per_atom": 0.36, "mean_states_per_eV_per_atom_in_ranges_from_the_fermi_level": {"−1.5 to 0 eV": 0.38, "−0.3 to 0 eV": 0.38, "0 to 0.3 eV": 0.35, "0 to 1.5 eV": 0.31}, "shares_at_the_fermi_level_percent": {"In 5p": 39, "Ga 4p": 24, "In 5s": 10, "Au 5d": 10, "Ga 4s": 7, "the rest": 11}, "states_at_the_fermi_level_per_eV_per_atom_of_its_element": {"Au 5d": 0.088, "In 5s": 0.091, "In 5p": 0.35, "Ga 4s": 0.13, "Ga 4p": 0.43}}, "ground_state": {"method": "r²SCAN", "program": "our DFT code", "energy_above_hull_meV_per_atom": 79, "magnetic_order": "none"}, "notes_on_the_results": {"notes": ["Within 1.5 eV of the Fermi level the density of states, per eV and atom and averaged over about 0.1 eV, is highest (0.42) at −0.75 eV. Within 1.5 eV of the Fermi level it is lowest (0.24) at +1.25 eV.", "The remaining notes are on the crystal's structure and ground state.", "The crystal's structure is within 0.1 Å of space group Cmcm."]}, "run_times": {"this_property": ["Our DFT code, r²SCAN single point with density of states (10 atoms, 256 k-points, 1,260-point k-mesh for the density of states): 42 s on 16 vCPUs (AMD EPYC)."]}}